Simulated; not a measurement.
{"formula": "Sc2Cu3", "space_group": "Fdd2", "property": "electric field gradients and quadrupole couplings", "method": {"name": "r²SCAN", "program": "dft", "known_error": "In our tests on 74 crystals, 83 quadrupole couplings of various elements lay typically 10% from the measured ones, and within 25% four times in five, though small ones can be far off."}, "notes": ["The gradients are for atoms at rest. Vzz is the tensor's principal value of largest size. A coupling is the size of eQVzz/h, for the isotope's tabulated quadrupole moment Q (Stone, IAEA, INDC(NDS)-0833, 2021). A site's number counts its element's sites in the structure's order."], "caution": "Some of these results are doubtful; see the notes after them.", "values": {"sites": {"Sc": {"Vzz_1e21_V_per_m2": 0.95, "asymmetry": 0.74, "isotope": "45Sc", "quadrupole_coupling_size_MHz": 5.06, "highest_NQR_line_MHz": 1.02}, "Cu1": {"Vzz_1e21_V_per_m2": -2.39, "asymmetry": 0.51, "Vzz_axis": "at 21° to its shortest bond (to Cu)", "isotope": "63Cu", "quadrupole_coupling_size_MHz": 12.7, "highest_NQR_line_MHz": 6.62}, "Cu2": {"Vzz_1e21_V_per_m2": 4.29, "asymmetry": 0.74, "Vzz_axis": "at 69° to its shortest bond (to Cu)", "isotope": "63Cu", "quadrupole_coupling_size_MHz": 22.8, "highest_NQR_line_MHz": 12.4}}}, "structure": {"cell": {"a": 8.748, "b": 14.456, "c": 5.107}, "sites": [["Sc", "16b", 0.0793, 0.2, 0], ["Cu", "8a", 0, 0, 0.197], ["Cu", "16b", 0.0719, 0.1239, 0.5028]], "relaxed_in": "r²SCAN", "starting_structure": "a calculated one from the Alexandria database"}, "ground_state": {"method": "r²SCAN", "program": "dft", "energy_above_hull_meV_per_atom": 58, "magnetic_order": "none"}, "notes_on_the_results": {"notes": ["By Löwdin's projections, Cu1's d orbitals hold 9.72 electrons, and dxy + dx²−y² − (dxz + dyz)/2 − dz² is 0.00, with z along the axis of Vzz; Cu2's d orbitals hold 9.71 electrons, and dxy + dx²−y² − (dxz + dyz)/2 − dz² is +0.01, with z along the axis of Vzz. These counts move charge from anions to cations, so they compare only between sites with like neighbours, and to about 0.03 electron. A positive imbalance makes Vzz more positive, but uneven p orbitals, which aren't counted, often outweigh it.", "At Sc, a coarser mesh of k-points may change the gradient by up to a quarter, or by 0.04 × 10²¹ V/m² where it is small."]}, "run_times": {"this_property": ["r²SCAN single point with electric field gradients, 2 runs (10 atoms): 29 s (1,296 k-points) and 44 s (2,400 k-points) on 16 vCPUs (AMD EPYC).", "r²SCAN single point (10 atoms, 600 k-points): 58 s on 4 vCPUs (AMD EPYC).", "Together these used 23 vCPU-minutes."]}}